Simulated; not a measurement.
{"formula": "Au6GaGe", "space_group": "P-1", "property": "electric field gradients and quadrupole couplings", "method": {"name": "r²SCAN", "program": "dft", "known_error": "These runs use's own PAW data, which differ from the ground state's."}, "notes": ["The gradients are for atoms at rest. Vzz is the tensor's principal value of largest size. A coupling is the size of eQVzz/h, for the isotope's tabulated quadrupole moment Q (Stone, IAEA, INDC(NDS)-0833, 2021). A site's number counts its element's sites in the structure's order.", "Spin–orbit coupling is left out, which can move the gradients at and beside Au. In our tests it moved some heavy elements' by next to nothing, and Bi's in Bi₂Se₃ by over half."], "caution": "Some of these results are doubtful; see the notes after them.", "values": {"sites": {"Au1": {"Vzz_1e21_V_per_m2": 3.95, "asymmetry": 0.63, "Vzz_axis": "at 77° to its shortest bond (to Ga)", "isotope": "197Au", "quadrupole_coupling_size_MHz": 52.2, "highest_NQR_line_MHz": 27.8}, "Au2": {"Vzz_1e21_V_per_m2": -17.9, "asymmetry": 0.79, "Vzz_axis": "along a (towards a neighbouring Au)", "isotope": "197Au", "quadrupole_coupling_size_MHz": 236, "highest_NQR_line_MHz": 130}, "Au3": {"Vzz_1e21_V_per_m2": 4.15, "asymmetry": 0.89, "Vzz_axis": "at 70° to its shortest bond (to Ge)", "isotope": "197Au", "quadrupole_coupling_size_MHz": 54.8, "highest_NQR_line_MHz": 30.8}, "Ga": {"Vzz_1e21_V_per_m2": 10.1, "asymmetry": 0.69, "isotope": "69Ga", "quadrupole_coupling_size_MHz": 41.9, "highest_NQR_line_MHz": 22.5}, "Ge": {"Vzz_1e21_V_per_m2": 13.3, "asymmetry": 0.54, "isotope": "73Ge", "quadrupole_coupling_size_MHz": 63.2, "highest_NQR_line_MHz": 10.3}}}, "structure": {"cell": {"a": 5.38, "b": 5.7, "c": 5.694, "alpha": 63.7, "beta": 73.48, "gamma": 75.02}, "sites": [["Au", "2i", 0.0076, 0.4983, 0.2494], ["Au", "2i", 0.2496, 0.96, 0.5383], ["Au", "2i", 0.5089, 0.247, -0.0001], ["Ga", "1a", 0, 0, 0], ["Ge", "1h", 0.5, 0.5, 0.5]], "relaxed_in": "r²SCAN", "starting_structure": "a calculated one from the Alexandria database"}, "ground_state": {"method": "r²SCAN", "program": "dft", "energy_above_hull_meV_per_atom": 95, "magnetic_order": "none"}, "notes_on_the_results": {"notes": ["At Au1, a coarser mesh of k-points changes the gradient by 6%.", "By Löwdin's projections in the DFT code, Au1's d orbitals hold 9.69 electrons, and dxy + dx²−y² − (dxz + dyz)/2 − dz² is −0.01, with z along the axis of Vzz; Au2's d orbitals hold 9.68 electrons, and dxy + dx²−y² − (dxz + dyz)/2 − dz² is 0.00, with z along the axis of Vzz; Au3's d orbitals hold 9.69 electrons, and dxy + dx²−y² − (dxz + dyz)/2 − dz² is +0.01, with z along the axis of Vzz. These counts move charge from anions to cations, so they compare only between sites with like neighbours, and to about 0.03 electron. A positive imbalance makes Vzz more positive, but uneven p orbitals, which aren't counted, often outweigh it.", "The gradient at Au1, Au2 and Au3 is less sure than the known error says. Those of linear gold(I) were 11 to 38% too small, and those of square-planar gold(III) up to 1.9 mm/s off, most of all where the measured one is near zero.", "At Ga and Ge, a coarser mesh of k-points may change the gradient by up to a quarter, or by 0.04 × 10²¹ V/m² where it is small.", "Where the asymmetry is near 1, Vzz's sign and axis say little.", "The remaining notes are on the crystal's structure and ground state.", "Another structure of this formula, one from Alexandria in space group P-1 too but with its atoms arranged differently, lies 21 meV per atom below the crystal."]}, "run_times": {"this_property": ["r²SCAN single point with electric field gradients (8 atoms, 2,730 k-points): 1.9 min on 16 vCPUs (Intel Xeon).", "r²SCAN single point with electric field gradients on a coarser k-mesh as a check (8 atoms, 1,320 k-points): 50 s on 16 vCPUs (Intel Xeon).", "r²SCAN single point (8 atoms, 640 k-points): 46 s on 16 vCPUs (Intel Xeon).", "Together these used 56 vCPU-minutes."]}}